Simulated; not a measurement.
{"material": "amorphous Mg₀.₈Si₀.₂O₁.₂ on GaN", "family": "amorphous insulators on GaN and silicon carbide", "design": {"channel": "GaN", "host": "Mg", "guest": "Si", "share": 0.2, "nitrogen": 0}, "what": "one periodic stack of amorphous Mg₀.₈Si₀.₂O₁.₂ and GaN(0001), with two interfaces", "formula": "Ga120Mg48H18N120O81Si12", "method": "Quenched from the melt with the learned potential PET-MAD, and partly relaxed in r²SCAN with the channel's inner planes held. The barriers use this stack's line-up, HSE06 edges for the channel, and dielectric-dependent PBE0 edges for the vibrating glass. The channel is two mirrored halves, whose backs are capped with hydrogen and face each other across a gap.", "check_against_measurements": {"summary": "Barriers for holes were compared with 18 photoemission values from three groups, mostly of simple oxides on GaN. A change of insulator within one group's values was 0.63 eV off, against 1.03 eV for predicting no change, but among the metal oxides alone it was hardly better than predicting no change. Barriers for electrons failed the same check (1.6 eV off, no better than no change), and oxynitrides, the interface's own dipole and the other properties are unchecked.", "properties": {"barrier for holes": {"bar": "missed, with an error in a change of 0.63 eV, where 0.5 was allowed and predicting no change gives 1.03", "least_change_taken_as_resolved": "0.65 eV"}}, "failed": {"barrier for electrons": "an error in a change of 1.63 eV, against a bar of 0.50 and 1.60 for predicting no change"}}, "known_limit": "Against 12 measured cases on GaN and SiC, ten of this method's conduction edges were within about 0.8 eV, as often high as low. MgO's was about 3 eV too low, and that of an oxide of Al and Ti 1.5 eV too high. So a change in the barrier for electrons between insulators was no better than predicting none.", "caveats": ["By our own rule, a cell is partly crystallised if its cations' strongest Bragg peak is over half a perfect crystal's. Glassy ones have 0.15 to 0.4 of it, and some lie between.", "The hybrid's gaps of these glasses can miss those of real films by about 2 eV either way. Silica's is 9.9 eV against a measured 8.9 (Afanas'ev and Stesmans, 2000), and MgO's barriers on GaN are 2.3 eV for holes and 0.1 for electrons, against a measured 1.2 and 2.8 (Supardan and colleagues, 2019)."], "why_null": "On GaN, this method put the conduction edge about 3 eV too low for MgO, and 1.5 eV too high for an oxide of Al and Ti, so it gives no barrier for electrons for insulators like those.", "against_photoemission": "This very pair wasn't compared. In the check's MgO on GaN, the insulator's conduction edge over the channel's valence edge is 2.91 eV below one group's measured value, and the barrier for holes is 1.12 eV above one group's measured value. This design may miss by another amount.", "quench_ps": 13.8, "partly_crystallised": false, "strongest_bragg_peak_of_the_cations": 0.345, "barriers_ev": {"electrons": null, "holes": 1.756}, "r2scan_gap_at_one_k_point_ev": 2.255, "largest_force_left_ev_angstrom": 0.029, "structure_from_learned_potential": {"lattice_angstrom": [[9.567, 5.524, 0.0], [-9.567, 5.524, 0.0], [0.0, 0.0, 46.325]], "sites_fractional": [["Ga", 0.0046, 0.5019, 0.6054], ["Ga", 0.1644, 0.8318, 0.6032], ["Ga", 0.9962, 0.9932, 0.6067], ["Ga", 0.1667, 0.3355, 0.6065], ["Ga", 0.327, 0.6667, 0.6073], ["Ga", 0.3312, 0.1645, 0.6053], ["Ga", 0.5041, 0.5045, 0.6053], ["Ga", 0.667, 0.83, 0.6049], ["Ga", 0.5003, 0.9991, 0.6071], ["Ga", 0.6664, 0.3314, 0.6062], ["Ga", 0.8328, 0.659, 0.6035], ["Ga", 0.8362, 0.1682, 0.6044], ["N", 0.1667, 0.6671, 0.5906], ["N", 0.3341, 0.9993, 0.5918], ["N", 0.1628, 0.1645, 0.5928], ["N", 0.3355, 0.5032, 0.5932], ["N", 0.4982, 0.8304, 0.5934], ["N", 0.4992, 0.3345, 0.5927], ["N", 0.6678, 0.6659, 0.5908], ["N", 0.8326, 0.9973, 0.592], ["N", 0.665, 0.1641, 0.592], ["N", 0.8341, 0.4919, 0.5908], ["N", 0.9984, 0.8316, 0.591], ["N", 0.0029, 0.3355, 0.5913], ["Ga", 0.1666, 0.6662, 0.549], ["Ga", 0.3341, 0.0002, 0.5496], ["Ga", 0.1657, 0.1663, 0.5502], ["Ga", 0.3335, 0.5006, 0.5502], ["Ga", 0.4993, 0.833, 0.5503], ["Ga", 0.5003, 0.3337, 0.5499], ["Ga", 0.6667, 0.6665, 0.549], ["Ga", 0.8336, 0.9996, 0.5496], ["Ga", 0.6662, 0.1664, 0.5499], ["Ga", 0.8336, 0.4982, 0.5492], ["Ga", 0.9997, 0.8337, 0.5491], ["Ga", 0.0006, 0.334, 0.5495], ["N", 0.0, 0.5, 0.5358], ["N", 0.1667, 0.8333, 0.5358], ["N", 0.0, 0.0, 0.5358], ["N", 0.1667, 0.3333, 0.5358], ["N", 0.3333, 0.6667, 0.5358], ["N", 0.3333, 0.1667, 0.5358], ["N", 0.5, 0.5, 0.5358], ["N", 0.6667, 0.8333, 0.5358], ["N", 0.5, 0.0, 0.5358], ["N", 0.6667, 0.3333, 0.5358], ["N", 0.8333, 0.6667, 0.5358], ["N", 0.8333, 0.1667, 0.5358], ["Ga", 0.0, 0.5, 0.4935], ["Ga", 0.1667, 0.8333, 0.4935], ["Ga", 0.0, 0.0, 0.4935], ["Ga", 0.1667, 0.3333, 0.4935], ["Ga", 0.3333, 0.6667, 0.4935], ["Ga", 0.3333, 0.1667, 0.4935], ["Ga", 0.5, 0.5, 0.4935], ["Ga", 0.6667, 0.8333, 0.4935], ["Ga", 0.5, 0.0, 0.4935], ["Ga", 0.6667, 0.3333, 0.4935], ["Ga", 0.8333, 0.6667, 0.4935], ["Ga", 0.8333, 0.1667, 0.4935], ["N", 0.1667, 0.6667, 0.4797], ["N", 0.3333, 1.0, 0.4797], ["N", 0.1667, 0.1667, 0.4797], ["N", 0.3333, 0.5, 0.4797], ["N", 0.5, 0.8333, 0.4797], ["N", 0.5, 0.3333, 0.4797], ["N", 0.6667, 0.6667, 0.4797], ["N", 0.8333, 1.0, 0.4797], ["N", 0.6667, 0.1667, 0.4797], ["N", 0.8333, 0.5, 0.4797], ["N", 0.0, 0.8333, 0.4797], ["N", 1.0, 0.3333, 0.4797], ["Ga", 0.1667, 0.6667, 0.4375], ["Ga", 0.3333, 1.0, 0.4375], ["Ga", 0.1667, 0.1667, 0.4375], ["Ga", 0.3333, 0.5, 0.4375], ["Ga", 0.5, 0.8333, 0.4375], ["Ga", 0.5, 0.3333, 0.4375], ["Ga", 0.6667, 0.6667, 0.4375], ["Ga", 0.8333, 1.0, 0.4375], ["Ga", 0.6667, 0.1667, 0.4375], ["Ga", 0.8333, 0.5, 0.4375], ["Ga", 0.0, 0.8333, 0.4375], ["Ga", 1.0, 0.3333, 0.4375], ["N", 0.0, 0.5, 0.4237], ["N", 0.1667, 0.8333, 0.4237], ["N", 0.0, 0.0, 0.4237], ["N", 0.1667, 0.3333, 0.4237], ["N", 0.3333, 0.6667, 0.4237], ["N", 0.3333, 0.1667, 0.4237], ["N", 0.5, 0.5, 0.4237], ["N", 0.6667, 0.8333, 0.4237], ["N", 0.5, 0.0, 0.4237], ["N", 0.6667, 0.3333, 0.4237], ["N", 0.8333, 0.6667, 0.4237], ["N", 0.8333, 0.1667, 0.4237], ["Ga", 0.0, 0.5, 0.3814], ["Ga", 0.1667, 0.8333, 0.3814], ["Ga", 0.0, 0.0, 0.3814], ["Ga", 0.1667, 0.3333, 0.3814], ["Ga", 0.3333, 0.6667, 0.3814], ["Ga", 0.3333, 0.1667, 0.3814], ["Ga", 0.5, 0.5, 0.3814], ["Ga", 0.6667, 0.8333, 0.3814], ["Ga", 0.5, 0.0, 0.3814], ["Ga", 0.6667, 0.3333, 0.3814], ["Ga", 0.8333, 0.6667, 0.3814], ["Ga", 0.8333, 0.1667, 0.3814], ["N", 0.1667, 0.6667, 0.3676], ["N", 0.3333, 1.0, 0.3676], ["N", 0.1667, 0.1667, 0.3676], ["N", 0.3333, 0.5, 0.3676], ["N", 0.5, 0.8333, 0.3676], ["N", 0.5, 0.3333, 0.3676], ["N", 0.6667, 0.6667, 0.3676], ["N", 0.8333, 1.0, 0.3676], ["N", 0.6667, 0.1667, 0.3676], ["N", 0.8333, 0.5, 0.3676], ["N", 0.0, 0.8333, 0.3676], ["N", 1.0, 0.3333, 0.3676], ["H", 0.3333, 1.0, 0.3456], ["H", 0.1667, 0.1667, 0.3456], ["H", 0.3333, 0.5, 0.3456], ["H", 0.5, 0.8333, 0.3456], ["H", 0.6667, 0.6667, 0.3456], ["H", 0.6667, 0.1667, 0.3456], ["H", 0.8333, 0.5, 0.3456], ["H", 0.0, 0.8333, 0.3456], ["H", 1.0, 0.3333, 0.3456], ["Ga", 0.0005, 0.4958, 0.9995], ["Ga", 0.1669, 0.8323, 0.0], ["Ga", 0.0015, 0.9986, 0.0005], ["Ga", 0.1693, 0.3328, 0.0013], ["Ga", 0.3342, 0.665, 0.0027], ["Ga", 0.3349, 0.1656, 0.0003], ["Ga", 0.5029, 0.4987, 0.9994], ["Ga", 0.6731, 0.8363, 0.0005], ["Ga", 0.503, 0.9998, 0.0011], ["Ga", 0.667, 0.3304, 0.0012], ["Ga", 0.8345, 0.6695, 0.9959], ["Ga", 0.837, 0.1652, 0.0004], ["N", 0.1649, 0.6634, 0.014], ["N", 0.335, 0.9994, 0.0139], ["N", 0.1699, 0.1663, 0.0143], ["N", 0.3369, 0.4989, 0.0145], ["N", 0.5023, 0.8329, 0.0144], ["N", 0.5011, 0.3317, 0.0141], ["N", 0.6704, 0.6658, 0.0125], ["N", 0.8372, 0.0013, 0.0151], ["N", 0.6698, 0.1658, 0.0144], ["N", 0.8351, 0.5029, 0.0117], ["N", 0.9981, 0.8287, 0.013], ["N", 0.002, 0.333, 0.0142], ["Ga", 0.166, 0.6662, 0.0561], ["Ga", 0.3334, 1.0, 0.0561], ["Ga", 0.1671, 0.1664, 0.0562], ["Ga", 0.3341, 0.4995, 0.0564], ["Ga", 0.5008, 0.8336, 0.0564], ["Ga", 0.4998, 0.3331, 0.0561], ["Ga", 0.6678, 0.6665, 0.0553], ["Ga", 0.8339, 0.0004, 0.0565], ["Ga", 0.6674, 0.1665, 0.0563], ["Ga", 0.8341, 0.5016, 0.0552], ["Ga", 0.999, 0.832, 0.0555], ["Ga", 0.0002, 0.3334, 0.0562], ["N", 0.0, 0.5, 0.0699], ["N", 0.1667, 0.8333, 0.0699], ["N", 0.0, 0.0, 0.0699], ["N", 0.1667, 0.3333, 0.0699], ["N", 0.3333, 0.6667, 0.0699], ["N", 0.3333, 0.1667, 0.0699], ["N", 0.5, 0.5, 0.0699], ["N", 0.6667, 0.8333, 0.0699], ["N", 0.5, 0.0, 0.0699], ["N", 0.6667, 0.3333, 0.0699], ["N", 0.8333, 0.6667, 0.0699], ["N", 0.8333, 0.1667, 0.0699], ["Ga", 0.0, 0.5, 0.1121], ["Ga", 0.1667, 0.8333, 0.1121], ["Ga", 0.0, 0.0, 0.1121], ["Ga", 0.1667, 0.3333, 0.1121], ["Ga", 0.3333, 0.6667, 0.1121], ["Ga", 0.3333, 0.1667, 0.1121], ["Ga", 0.5, 0.5, 0.1121], ["Ga", 0.6667, 0.8333, 0.1121], ["Ga", 0.5, 0.0, 0.1121], ["Ga", 0.6667, 0.3333, 0.1121], ["Ga", 0.8333, 0.6667, 0.1121], ["Ga", 0.8333, 0.1667, 0.1121], ["N", 0.1667, 0.6667, 0.1259], ["N", 0.3333, 1.0, 0.1259], ["N", 0.1667, 0.1667, 0.1259], ["N", 0.3333, 0.5, 0.1259], ["N", 0.5, 0.8333, 0.1259], ["N", 0.5, 0.3333, 0.1259], ["N", 0.6667, 0.6667, 0.1259], ["N", 0.8333, 1.0, 0.1259], ["N", 0.6667, 0.1667, 0.1259], ["N", 0.8333, 0.5, 0.1259], ["N", 0.0, 0.8333, 0.1259], ["N", 1.0, 0.3333, 0.1259], ["Ga", 0.1667, 0.6667, 0.1682], ["Ga", 0.3333, 1.0, 0.1682], ["Ga", 0.1667, 0.1667, 0.1682], ["Ga", 0.3333, 0.5, 0.1682], ["Ga", 0.5, 0.8333, 0.1682], ["Ga", 0.5, 0.3333, 0.1682], ["Ga", 0.6667, 0.6667, 0.1682], ["Ga", 0.8333, 1.0, 0.1682], ["Ga", 0.6667, 0.1667, 0.1682], ["Ga", 0.8333, 0.5, 0.1682], ["Ga", 0.0, 0.8333, 0.1682], ["Ga", 1.0, 0.3333, 0.1682], ["N", 0.0, 0.5, 0.182], ["N", 0.1667, 0.8333, 0.182], ["N", 0.0, 0.0, 0.182], ["N", 0.1667, 0.3333, 0.182], ["N", 0.3333, 0.6667, 0.182], ["N", 0.3333, 0.1667, 0.182], ["N", 0.5, 0.5, 0.182], ["N", 0.6667, 0.8333, 0.182], ["N", 0.5, 0.0, 0.182], ["N", 0.6667, 0.3333, 0.182], ["N", 0.8333, 0.6667, 0.182], ["N", 0.8333, 0.1667, 0.182], ["Ga", 0.0, 0.5, 0.2243], ["Ga", 0.1667, 0.8333, 0.2243], ["Ga", 0.0, 0.0, 0.2243], ["Ga", 0.1667, 0.3333, 0.2243], ["Ga", 0.3333, 0.6667, 0.2243], ["Ga", 0.3333, 0.1667, 0.2243], ["Ga", 0.5, 0.5, 0.2243], ["Ga", 0.6667, 0.8333, 0.2243], ["Ga", 0.5, 0.0, 0.2243], ["Ga", 0.6667, 0.3333, 0.2243], ["Ga", 0.8333, 0.6667, 0.2243], ["Ga", 0.8333, 0.1667, 0.2243], ["N", 0.1667, 0.6667, 0.2381], ["N", 0.3333, 1.0, 0.2381], ["N", 0.1667, 0.1667, 0.2381], ["N", 0.3333, 0.5, 0.2381], ["N", 0.5, 0.8333, 0.2381], ["N", 0.5, 0.3333, 0.2381], ["N", 0.6667, 0.6667, 0.2381], ["N", 0.8333, 1.0, 0.2381], ["N", 0.6667, 0.1667, 0.2381], ["N", 0.8333, 0.5, 0.2381], ["N", 0.0, 0.8333, 0.2381], ["N", 1.0, 0.3333, 0.2381], ["H", 0.3333, 1.0, 0.2601], ["H", 0.1667, 0.1667, 0.2601], ["H", 0.3333, 0.5, 0.2601], ["H", 0.5, 0.8333, 0.2601], ["H", 0.6667, 0.6667, 0.2601], ["H", 0.6667, 0.1667, 0.2601], ["H", 0.8333, 0.5, 0.2601], ["H", 0.0, 0.8333, 0.2601], ["H", 1.0, 0.3333, 0.2601], ["O", 0.7598, 0.2236, 0.8586], ["O", 0.1752, 0.337, 0.9611], ["Si", 0.7163, 0.8602, 0.7693], ["O", 0.0584, 0.1734, 0.9128], ["Mg", 0.1495, 0.1652, 0.6618], ["O", 0.99, 0.9763, 0.6475], ["O", 0.2954, 0.7156, 0.7992], ["Mg", 0.491, 0.8528, 0.6775], ["Si", 0.815, 0.2407, 0.8917], ["O", 0.0062, 0.4177, 0.7959], ["O", 0.3232, 0.503, 0.9031], ["O", 0.8297, 0.6554, 0.9524], ["Mg", 0.1, 0.6203, 0.7865], ["O", 0.0917, 0.8362, 0.7424], ["O", 0.8255, 0.323, 0.6904], ["Mg", 0.6829, 0.163, 0.6641], ["Mg", 0.9042, 0.2225, 0.7758], ["O", 0.2916, 0.6646, 0.6474], ["Mg", 0.4719, 0.4571, 0.8874], ["O", 0.4886, 0.6689, 0.6852], ["Mg", 0.8241, 0.889, 0.8291], ["Mg", 0.6746, 0.6104, 0.7264], ["Mg", 0.0097, 0.3136, 0.9397], ["O", 0.842, 0.8557, 0.7874], ["O", 0.7837, 0.5256, 0.7377], ["Mg", 0.3078, 0.5077, 0.6712], ["Mg", 0.3407, 0.5027, 0.9469], ["O", 0.4894, 0.4794, 0.96], ["Mg", 0.4183, 0.7244, 0.7634], ["Mg", 0.5058, 0.3284, 0.9438], ["Si", 0.3572, 0.6638, 0.8951], ["Mg", 0.6747, 0.8895, 0.8897], ["Mg", 0.9017, 0.3816, 0.8332], ["O", 0.1595, 0.8222, 0.6437], ["O", 0.4148, 0.2949, 0.8079], ["Si", 0.6152, 0.6744, 0.6665], ["O", 0.2054, 0.0592, 0.8868], ["O", 0.7464, 0.0827, 0.9069], ["O", 0.8457, 0.1719, 0.6435], ["Mg", 0.3273, 0.9919, 0.6633], ["Mg", 0.9988, 0.3281, 0.6698], ["Mg", 0.1659, 0.6632, 0.9466], ["O", 0.7477, 0.2425, 0.7529], ["Mg", 0.8313, 0.442, 0.774], ["Mg", 0.8264, 0.1456, 0.7182], ["Mg", 0.141, 0.243, 0.7193], ["O", 0.5059, 0.9989, 0.9604], ["O", 0.414, 0.9027, 0.7522], ["O", 0.1613, 0.4576, 0.7011], ["Si", 0.13, 0.4651, 0.7356], ["Mg", 0.1898, 0.0072, 0.8416], ["O", 0.1804, 0.8302, 0.961], ["Mg", 0.7815, 0.566, 0.8223], ["Mg", 0.8479, 0.0037, 0.9425], ["O", 0.326, 0.1594, 0.6452], ["Mg", 0.6769, 0.0523, 0.8307], ["O", 0.0568, 0.5538, 0.7445], ["O", 0.1691, 0.3423, 0.6462], ["O", 0.6301, 0.7312, 0.7473], ["O", 0.1205, 0.8064, 0.8568], ["O", 0.0172, 0.0496, 0.8453], ["O", 0.1285, 0.2312, 0.7993], ["O", 0.7413, 0.3192, 0.9095], ["Si", 0.3685, 0.2213, 0.7131], ["Mg", 0.1633, 0.1612, 0.9452], ["Mg", 0.5061, 0.8266, 0.9489], ["O", 0.0042, 0.0053, 0.9618], ["O", 0.402, 0.5293, 0.8165], ["O", 0.5884, 0.84, 0.7909], ["O", 0.9883, 0.149, 0.6915], ["O", 0.9376, 0.6412, 0.7933], ["Mg", 0.5413, 0.2251, 0.8197], ["O", 0.4073, 0.113, 0.853], ["Mg", 0.4614, 0.7325, 0.8254], ["O", 0.6581, 0.3251, 0.6465], ["O", 0.8415, 0.1715, 0.9605], ["Si", 0.9588, 0.7022, 0.8652], ["Mg", 0.3352, 0.9911, 0.945], ["O", 0.4978, 0.001, 0.6472], ["Mg", 0.6713, 0.1579, 0.9421], ["O", 0.9437, 0.709, 0.9011], ["O", 0.8855, 0.5342, 0.8579], ["O", 0.0163, 0.6648, 0.6847], ["Mg", 0.4938, 0.3339, 0.6624], ["Mg", 0.6945, 0.4206, 0.8788], ["Mg", 0.0131, 0.8357, 0.7798], ["O", 0.3635, 0.7172, 0.8625], ["O", 0.8627, 0.1139, 0.8132], ["O", 0.3944, 0.0082, 0.9045], ["O", 0.8299, 0.6309, 0.6413], ["O", 0.6617, 0.8833, 0.8486], ["O", 0.5376, 0.0585, 0.8048], ["Mg", 0.9465, 0.7862, 0.6647], ["Mg", 0.0144, 0.0122, 0.8896], ["O", 0.2368, 0.691, 0.9084], ["Mg", 0.604, 0.0458, 0.7652], ["O", 0.5078, 0.7626, 0.9102], ["O", 0.6778, 0.0137, 0.6905], ["O", 0.6625, 0.3207, 0.9612], ["O", 0.7312, 0.3743, 0.8113], ["Mg", 0.2564, 0.1695, 0.7839], ["O", 0.334, 0.662, 0.9626], ["Si", 0.424, 0.4081, 0.8316], ["Si", 0.3734, 0.1249, 0.8866], ["O", 0.2693, 0.5213, 0.7559], ["O", 0.0538, 0.3163, 0.8455], ["O", 0.5352, 0.3309, 0.7072], ["O", 0.0308, 0.5209, 0.6462], ["O", 0.9779, 0.3466, 0.899], ["O", 0.7403, 0.6926, 0.6877], ["O", 0.318, 0.3462, 0.8591], ["O", 0.6755, 0.8153, 0.6456], ["Mg", 0.3442, 0.9151, 0.7924], ["O", 0.8603, 0.7476, 0.8475], ["O", 0.2849, 0.8028, 0.688], ["O", 0.0285, 0.2953, 0.7425], ["Si", 0.021, 0.1812, 0.8266], ["O", 0.5229, 0.5219, 0.6474], ["O", 0.4679, 0.282, 0.9014], ["O", 0.8245, 0.8555, 0.9101], ["O", 0.2008, 0.98, 0.7995], ["Mg", 0.2815, 0.8362, 0.8787], ["Si", 0.8093, 0.7015, 0.919], ["Mg", 0.8286, 0.4701, 0.9415], ["O", 0.5805, 0.4693, 0.8483], ["O", 0.7736, 0.0175, 0.755], ["Mg", 0.7122, 0.3401, 0.7211], ["Mg", 0.2725, 0.894, 0.7253], ["Mg", 0.8476, 0.4861, 0.6634], ["Si", 0.159, 0.6917, 0.6639], ["Mg", 0.9786, 0.6543, 0.7263], ["O", 0.3377, 0.0685, 0.7026], ["O", 0.3346, 0.1609, 0.9591], ["O", 0.2866, 0.2125, 0.7428], ["O", 0.6724, 0.5611, 0.9059], ["Mg", 0.8308, 0.0091, 0.6661], ["O", 0.0007, 0.488, 0.9583], ["Mg", 0.2095, 0.4469, 0.7977], ["O", 0.2972, 0.2863, 0.691], ["O", 0.6808, 0.8561, 0.9617], ["Mg", 0.1466, 0.3309, 0.8823]]}, "structure_after_r2scan": {"lattice_angstrom": [[9.567, 5.524, 0.0], [-9.567, 5.524, 0.0], [0.0, 0.0, 46.325]], "sites_fractional": [["Ga", 0.0036, 0.5015, 0.6055], ["Ga", 0.1635, 0.8312, 0.6032], ["Ga", 0.9955, 0.9931, 0.6067], ["Ga", 0.166, 0.3353, 0.6065], ["Ga", 0.326, 0.6668, 0.6072], ["Ga", 0.3302, 0.1644, 0.6054], ["Ga", 0.5035, 0.5045, 0.6054], ["Ga", 0.6663, 0.83, 0.6048], ["Ga", 0.4994, 0.9991, 0.6072], ["Ga", 0.6658, 0.3312, 0.6063], ["Ga", 0.8318, 0.6586, 0.6036], ["Ga", 0.8355, 0.1681, 0.6046], ["N", 0.1656, 0.6666, 0.5905], ["N", 0.3332, 0.9991, 0.5918], ["N", 0.162, 0.1645, 0.5927], ["N", 0.3349, 0.5033, 0.5932], ["N", 0.4975, 0.8306, 0.5933], ["N", 0.4987, 0.3345, 0.5927], ["N", 0.6671, 0.6658, 0.5908], ["N", 0.832, 0.9974, 0.592], ["N", 0.6644, 0.1641, 0.592], ["N", 0.8334, 0.4918, 0.5909], ["N", 0.9975, 0.8313, 0.591], ["N", 0.0023, 0.3355, 0.5914], ["Ga", 0.1665, 0.6662, 0.5491], ["Ga", 0.3341, 0.0002, 0.5497], ["Ga", 0.1656, 0.1663, 0.5503], ["Ga", 0.3335, 0.5007, 0.5503], ["Ga", 0.4992, 0.8331, 0.5504], ["Ga", 0.5002, 0.3337, 0.55], ["Ga", 0.6666, 0.6665, 0.5491], ["Ga", 0.8336, 0.9997, 0.5498], ["Ga", 0.6661, 0.1664, 0.55], ["Ga", 0.8336, 0.4982, 0.5494], ["Ga", 0.9996, 0.8337, 0.5493], ["Ga", 0.0005, 0.3341, 0.5496], ["N", 0.0, 0.5, 0.5358], ["N", 0.1667, 0.8333, 0.5358], ["N", 0.0, 0.0, 0.5358], ["N", 0.1667, 0.3333, 0.5358], ["N", 0.3333, 0.6667, 0.5358], ["N", 0.3333, 0.1667, 0.5358], ["N", 0.5, 0.5, 0.5358], ["N", 0.6667, 0.8333, 0.5358], ["N", 0.5, 0.0, 0.5358], ["N", 0.6667, 0.3333, 0.5358], ["N", 0.8333, 0.6667, 0.5358], ["N", 0.8333, 0.1667, 0.5358], ["Ga", 0.0, 0.5, 0.4935], ["Ga", 0.1667, 0.8333, 0.4935], ["Ga", 0.0, 0.0, 0.4935], ["Ga", 0.1667, 0.3333, 0.4935], ["Ga", 0.3333, 0.6667, 0.4935], ["Ga", 0.3333, 0.1667, 0.4935], ["Ga", 0.5, 0.5, 0.4935], ["Ga", 0.6667, 0.8333, 0.4935], ["Ga", 0.5, 0.0, 0.4935], ["Ga", 0.6667, 0.3333, 0.4935], ["Ga", 0.8333, 0.6667, 0.4935], ["Ga", 0.8333, 0.1667, 0.4935], ["N", 0.1667, 0.6667, 0.4797], ["N", 0.3333, 1.0, 0.4797], ["N", 0.1667, 0.1667, 0.4797], ["N", 0.3333, 0.5, 0.4797], ["N", 0.5, 0.8333, 0.4797], ["N", 0.5, 0.3333, 0.4797], ["N", 0.6667, 0.6667, 0.4797], ["N", 0.8333, 1.0, 0.4797], ["N", 0.6667, 0.1667, 0.4797], ["N", 0.8333, 0.5, 0.4797], ["N", 0.0, 0.8333, 0.4797], ["N", 1.0, 0.3333, 0.4797], ["Ga", 0.1667, 0.6667, 0.4375], ["Ga", 0.3333, 1.0, 0.4375], ["Ga", 0.1667, 0.1667, 0.4375], ["Ga", 0.3333, 0.5, 0.4375], ["Ga", 0.5, 0.8333, 0.4375], ["Ga", 0.5, 0.3333, 0.4375], ["Ga", 0.6667, 0.6667, 0.4375], ["Ga", 0.8333, 1.0, 0.4375], ["Ga", 0.6667, 0.1667, 0.4375], ["Ga", 0.8333, 0.5, 0.4375], ["Ga", 0.0, 0.8333, 0.4375], ["Ga", 1.0, 0.3333, 0.4375], ["N", 0.0, 0.5, 0.4237], ["N", 0.1667, 0.8333, 0.4237], ["N", 0.0, 0.0, 0.4237], ["N", 0.1667, 0.3333, 0.4237], ["N", 0.3333, 0.6667, 0.4237], ["N", 0.3333, 0.1667, 0.4237], ["N", 0.5, 0.5, 0.4237], ["N", 0.6667, 0.8333, 0.4237], ["N", 0.5, 0.0, 0.4237], ["N", 0.6667, 0.3333, 0.4237], ["N", 0.8333, 0.6667, 0.4237], ["N", 0.8333, 0.1667, 0.4237], ["Ga", 0.0, 0.5, 0.3814], ["Ga", 0.1667, 0.8333, 0.3814], ["Ga", 0.0, 0.0, 0.3814], ["Ga", 0.1667, 0.3333, 0.3814], ["Ga", 0.3333, 0.6667, 0.3814], ["Ga", 0.3333, 0.1667, 0.3814], ["Ga", 0.5, 0.5, 0.3814], ["Ga", 0.6667, 0.8333, 0.3814], ["Ga", 0.5, 0.0, 0.3814], ["Ga", 0.6667, 0.3333, 0.3814], ["Ga", 0.8333, 0.6667, 0.3814], ["Ga", 0.8333, 0.1667, 0.3814], ["N", 0.1667, 0.6667, 0.3676], ["N", 0.3333, 1.0, 0.3676], ["N", 0.1667, 0.1667, 0.3676], ["N", 0.3333, 0.5, 0.3676], ["N", 0.5, 0.8333, 0.3676], ["N", 0.5, 0.3333, 0.3676], ["N", 0.6667, 0.6667, 0.3676], ["N", 0.8333, 1.0, 0.3676], ["N", 0.6667, 0.1667, 0.3676], ["N", 0.8333, 0.5, 0.3676], ["N", 0.0, 0.8333, 0.3676], ["N", 1.0, 0.3333, 0.3676], ["H", 0.3333, 1.0, 0.3456], ["H", 0.1667, 0.1667, 0.3456], ["H", 0.3333, 0.5, 0.3456], ["H", 0.5, 0.8333, 0.3456], ["H", 0.6667, 0.6667, 0.3456], ["H", 0.6667, 0.1667, 0.3456], ["H", 0.8333, 0.5, 0.3456], ["H", 0.0, 0.8333, 0.3456], ["H", 1.0, 0.3333, 0.3456], ["Ga", 0.9996, 0.4983, 0.9994], ["Ga", 0.1662, 0.8347, 1.0], ["Ga", 0.0004, 0.0009, 0.0004], ["Ga", 0.1687, 0.3354, 0.0012], ["Ga", 0.3333, 0.6674, 0.0025], ["Ga", 0.334, 0.1679, 0.0001], ["Ga", 0.502, 0.5007, 0.9995], ["Ga", 0.6722, 0.8388, 0.0003], ["Ga", 0.502, 0.0021, 0.001], ["Ga", 0.6662, 0.3327, 0.0011], ["Ga", 0.8338, 0.6719, 0.9959], ["Ga", 0.8361, 0.1675, 0.0004], ["N", 0.1642, 0.6656, 0.014], ["N", 0.3344, 0.0019, 0.0139], ["N", 0.1693, 0.1687, 0.0142], ["N", 0.3362, 0.5014, 0.0145], ["N", 0.5014, 0.8352, 0.0143], ["N", 0.5003, 0.3336, 0.0141], ["N", 0.6697, 0.6683, 0.0125], ["N", 0.8364, 0.0035, 0.0151], ["N", 0.6691, 0.1679, 0.0143], ["N", 0.8344, 0.5051, 0.0118], ["N", 0.9976, 0.8313, 0.013], ["N", 0.0016, 0.3355, 0.0141], ["Ga", 0.1659, 0.6664, 0.056], ["Ga", 0.3335, 0.0004, 0.056], ["Ga", 0.167, 0.1667, 0.0561], ["Ga", 0.334, 0.4999, 0.0563], ["Ga", 0.5007, 0.8339, 0.0562], ["Ga", 0.4996, 0.3332, 0.056], ["Ga", 0.6678, 0.6669, 0.0552], ["Ga", 0.8339, 0.0007, 0.0563], ["Ga", 0.6672, 0.1666, 0.0562], ["Ga", 0.834, 0.5019, 0.0551], ["Ga", 0.9988, 0.8323, 0.0554], ["Ga", 0.0001, 0.3336, 0.0561], ["N", 0.0, 0.5, 0.0699], ["N", 0.1667, 0.8333, 0.0699], ["N", 0.0, 0.0, 0.0699], ["N", 0.1667, 0.3333, 0.0699], ["N", 0.3333, 0.6667, 0.0699], ["N", 0.3333, 0.1667, 0.0699], ["N", 0.5, 0.5, 0.0699], ["N", 0.6667, 0.8333, 0.0699], ["N", 0.5, 0.0, 0.0699], ["N", 0.6667, 0.3333, 0.0699], ["N", 0.8333, 0.6667, 0.0699], ["N", 0.8333, 0.1667, 0.0699], ["Ga", 0.0, 0.5, 0.1121], ["Ga", 0.1667, 0.8333, 0.1121], ["Ga", 0.0, 0.0, 0.1121], ["Ga", 0.1667, 0.3333, 0.1121], ["Ga", 0.3333, 0.6667, 0.1121], ["Ga", 0.3333, 0.1667, 0.1121], ["Ga", 0.5, 0.5, 0.1121], ["Ga", 0.6667, 0.8333, 0.1121], ["Ga", 0.5, 0.0, 0.1121], ["Ga", 0.6667, 0.3333, 0.1121], ["Ga", 0.8333, 0.6667, 0.1121], ["Ga", 0.8333, 0.1667, 0.1121], ["N", 0.1667, 0.6667, 0.1259], ["N", 0.3333, 1.0, 0.1259], ["N", 0.1667, 0.1667, 0.1259], ["N", 0.3333, 0.5, 0.1259], ["N", 0.5, 0.8333, 0.1259], ["N", 0.5, 0.3333, 0.1259], ["N", 0.6667, 0.6667, 0.1259], ["N", 0.8333, 1.0, 0.1259], ["N", 0.6667, 0.1667, 0.1259], ["N", 0.8333, 0.5, 0.1259], ["N", 0.0, 0.8333, 0.1259], ["N", 1.0, 0.3333, 0.1259], ["Ga", 0.1667, 0.6667, 0.1682], ["Ga", 0.3333, 1.0, 0.1682], ["Ga", 0.1667, 0.1667, 0.1682], ["Ga", 0.3333, 0.5, 0.1682], ["Ga", 0.5, 0.8333, 0.1682], ["Ga", 0.5, 0.3333, 0.1682], ["Ga", 0.6667, 0.6667, 0.1682], ["Ga", 0.8333, 1.0, 0.1682], ["Ga", 0.6667, 0.1667, 0.1682], ["Ga", 0.8333, 0.5, 0.1682], ["Ga", 0.0, 0.8333, 0.1682], ["Ga", 1.0, 0.3333, 0.1682], ["N", 0.0, 0.5, 0.182], ["N", 0.1667, 0.8333, 0.182], ["N", 0.0, 0.0, 0.182], ["N", 0.1667, 0.3333, 0.182], ["N", 0.3333, 0.6667, 0.182], ["N", 0.3333, 0.1667, 0.182], ["N", 0.5, 0.5, 0.182], ["N", 0.6667, 0.8333, 0.182], ["N", 0.5, 0.0, 0.182], ["N", 0.6667, 0.3333, 0.182], ["N", 0.8333, 0.6667, 0.182], ["N", 0.8333, 0.1667, 0.182], ["Ga", 0.0, 0.5, 0.2243], ["Ga", 0.1667, 0.8333, 0.2243], ["Ga", 0.0, 0.0, 0.2243], ["Ga", 0.1667, 0.3333, 0.2243], ["Ga", 0.3333, 0.6667, 0.2243], ["Ga", 0.3333, 0.1667, 0.2243], ["Ga", 0.5, 0.5, 0.2243], ["Ga", 0.6667, 0.8333, 0.2243], ["Ga", 0.5, 0.0, 0.2243], ["Ga", 0.6667, 0.3333, 0.2243], ["Ga", 0.8333, 0.6667, 0.2243], ["Ga", 0.8333, 0.1667, 0.2243], ["N", 0.1667, 0.6667, 0.2381], ["N", 0.3333, 1.0, 0.2381], ["N", 0.1667, 0.1667, 0.2381], ["N", 0.3333, 0.5, 0.2381], ["N", 0.5, 0.8333, 0.2381], ["N", 0.5, 0.3333, 0.2381], ["N", 0.6667, 0.6667, 0.2381], ["N", 0.8333, 1.0, 0.2381], ["N", 0.6667, 0.1667, 0.2381], ["N", 0.8333, 0.5, 0.2381], ["N", 0.0, 0.8333, 0.2381], ["N", 1.0, 0.3333, 0.2381], ["H", 0.3333, 1.0, 0.2601], ["H", 0.1667, 0.1667, 0.2601], ["H", 0.3333, 0.5, 0.2601], ["H", 0.5, 0.8333, 0.2601], ["H", 0.6667, 0.6667, 0.2601], ["H", 0.6667, 0.1667, 0.2601], ["H", 0.8333, 0.5, 0.2601], ["H", 0.0, 0.8333, 0.2601], ["H", 1.0, 0.3333, 0.2601], ["O", 0.7599, 0.2278, 0.8585], ["O", 0.175, 0.3418, 0.961], ["Si", 0.7189, 0.8671, 0.7691], ["O", 0.0561, 0.1791, 0.9129], ["Mg", 0.1478, 0.1661, 0.6622], ["O", 0.989, 0.9774, 0.6474], ["O", 0.2967, 0.7202, 0.7985], ["Mg", 0.4896, 0.8538, 0.678], ["Si", 0.8137, 0.246, 0.8916], ["O", 0.0079, 0.4239, 0.7957], ["O", 0.3211, 0.5102, 0.903], ["O", 0.8286, 0.66, 0.9525], ["Mg", 0.1005, 0.6258, 0.7862], ["O", 0.0893, 0.8389, 0.7421], ["O", 0.8228, 0.3225, 0.6906], ["Mg", 0.681, 0.1636, 0.6643], ["Mg", 0.9073, 0.2305, 0.7753], ["O", 0.2893, 0.6644, 0.6471], ["Mg", 0.4732, 0.4671, 0.8868], ["O", 0.4872, 0.6695, 0.685], ["Mg", 0.8253, 0.8939, 0.829], ["Mg", 0.6773, 0.6175, 0.7266], ["Mg", 0.0091, 0.3171, 0.9394], ["O", 0.8424, 0.8602, 0.7874], ["O", 0.7827, 0.5285, 0.7376], ["Mg", 0.3058, 0.5091, 0.671], ["Mg", 0.3405, 0.5072, 0.9466], ["O", 0.4872, 0.4818, 0.9602], ["Mg", 0.4207, 0.7304, 0.7628], ["Mg", 0.5045, 0.3325, 0.9435], ["Si", 0.3572, 0.6713, 0.8946], ["Mg", 0.6753, 0.8958, 0.8892], ["Mg", 0.9031, 0.3867, 0.8331], ["O", 0.1578, 0.8211, 0.6435], ["O", 0.4167, 0.302, 0.8077], ["Si", 0.6141, 0.6752, 0.6664], ["O", 0.205, 0.0661, 0.8877], ["O", 0.7462, 0.0881, 0.907], ["O", 0.8442, 0.1727, 0.6436], ["Mg", 0.324, 0.9909, 0.6632], ["Mg", 0.9985, 0.3303, 0.67], ["Mg", 0.1641, 0.6674, 0.946], ["O", 0.748, 0.2468, 0.7531], ["Mg", 0.8307, 0.4472, 0.7743], ["Mg", 0.8247, 0.1493, 0.7179], ["Mg", 0.1361, 0.236, 0.7204], ["O", 0.504, 0.0031, 0.9604], ["O", 0.4151, 0.9093, 0.7519], ["O", 0.1585, 0.4677, 0.6998], ["Si", 0.1322, 0.4718, 0.7346], ["Mg", 0.1883, 0.0134, 0.8414], ["O", 0.18, 0.8339, 0.961], ["Mg", 0.7838, 0.573, 0.8225], ["Mg", 0.8464, 0.0097, 0.9422], ["O", 0.3247, 0.1604, 0.6452], ["Mg", 0.6782, 0.0583, 0.8307], ["O", 0.059, 0.5597, 0.7442], ["O", 0.1681, 0.3426, 0.646], ["O", 0.6318, 0.7376, 0.7472], ["O", 0.1215, 0.8144, 0.8573], ["O", 0.0177, 0.0566, 0.845], ["O", 0.1295, 0.2389, 0.7991], ["O", 0.7387, 0.3234, 0.9093], ["Si", 0.3656, 0.2209, 0.7132], ["Mg", 0.1621, 0.1654, 0.9448], ["Mg", 0.5045, 0.8315, 0.9483], ["O", 0.0024, 0.0116, 0.9618], ["O", 0.4054, 0.537, 0.8158], ["O", 0.5911, 0.8496, 0.7903], ["O", 0.9874, 0.1508, 0.6915], ["O", 0.9386, 0.6466, 0.7932], ["Mg", 0.542, 0.2308, 0.8196], ["O", 0.4045, 0.1198, 0.8528], ["Mg", 0.4634, 0.7395, 0.8249], ["O", 0.6576, 0.3255, 0.6464], ["O", 0.8404, 0.177, 0.9606], ["Si", 0.96, 0.7087, 0.8657], ["Mg", 0.333, 0.995, 0.9445], ["O", 0.4961, 0.002, 0.6472], ["Mg", 0.6698, 0.1624, 0.9419], ["O", 0.9447, 0.7165, 0.9015], ["O", 0.8867, 0.541, 0.8584], ["O", 0.0149, 0.6652, 0.6845], ["Mg", 0.4929, 0.3335, 0.6625], ["Mg", 0.6934, 0.4269, 0.8786], ["Mg", 0.0134, 0.8406, 0.7797], ["O", 0.3643, 0.7237, 0.8619], ["O", 0.863, 0.1211, 0.8126], ["O", 0.3979, 0.0186, 0.9044], ["O", 0.8291, 0.6313, 0.6413], ["O", 0.6625, 0.8883, 0.8482], ["O", 0.537, 0.063, 0.8051], ["Mg", 0.9464, 0.7873, 0.6645], ["Mg", 0.0137, 0.0187, 0.8895], ["O", 0.2407, 0.7031, 0.9083], ["Mg", 0.6055, 0.0492, 0.7657], ["O", 0.5085, 0.7686, 0.9097], ["O", 0.6766, 0.0142, 0.6904], ["O", 0.6611, 0.325, 0.9613], ["O", 0.7321, 0.3806, 0.8117], ["Mg", 0.2568, 0.1749, 0.7843], ["O", 0.3332, 0.6661, 0.9624], ["Si", 0.426, 0.4156, 0.8312], ["Si", 0.3731, 0.1333, 0.8865], ["O", 0.2726, 0.5277, 0.7545], ["O", 0.0511, 0.3205, 0.8457], ["O", 0.5325, 0.3272, 0.707], ["O", 0.0284, 0.521, 0.6461], ["O", 0.9762, 0.3527, 0.8991], ["O", 0.74, 0.6954, 0.6875], ["O", 0.3188, 0.3546, 0.8586], ["O", 0.6742, 0.8155, 0.6453], ["Mg", 0.3445, 0.9203, 0.7922], ["O", 0.8617, 0.7543, 0.848], ["O", 0.2834, 0.8035, 0.6878], ["O", 0.0313, 0.3026, 0.7418], ["Si", 0.0208, 0.1879, 0.8263], ["O", 0.5233, 0.5228, 0.6474], ["O", 0.4668, 0.2906, 0.9011], ["O", 0.824, 0.8615, 0.9103], ["O", 0.2011, 0.9851, 0.7995], ["Mg", 0.286, 0.8473, 0.8782], ["Si", 0.8092, 0.708, 0.9191], ["Mg", 0.8268, 0.4743, 0.9411], ["O", 0.5815, 0.4772, 0.8482], ["O", 0.778, 0.0237, 0.7545], ["Mg", 0.7107, 0.3422, 0.7214], ["Mg", 0.2705, 0.8953, 0.7253], ["Mg", 0.846, 0.4868, 0.6638], ["Si", 0.1575, 0.6911, 0.6639], ["Mg", 0.9777, 0.6569, 0.7261], ["O", 0.3303, 0.0674, 0.7021], ["O", 0.3331, 0.1646, 0.959], ["O", 0.285, 0.2112, 0.7431], ["O", 0.673, 0.5678, 0.9059], ["Mg", 0.8297, 0.0099, 0.6665], ["O", 0.9993, 0.4924, 0.9583], ["Mg", 0.2132, 0.4557, 0.7968], ["O", 0.2938, 0.2872, 0.6915], ["O", 0.6794, 0.863, 0.9617], ["Mg", 0.1457, 0.3373, 0.8821]]}, "definitions": "The barrier for holes is the channel's valence edge less the insulator's, and that for electrons is the insulator's conduction edge less the channel's. By our own rule, the glass's valence edge passes over one filled level for every 20 anions, which in oxides usually puts it 0.2 to 0.7 eV under the highest, and with nitrogen can put it further. Its conduction edge passes over up to as many empty levels that are spread over fewer than ten atoms.", "run_times": ["r²SCAN and HSE06 on the channel's crystal (4 atoms): 11 s on 16 vCPUs (Intel Xeon).", "melt, quench and vibrations of the glass with PET-MAD, 6 runs (132 atoms): 2,830 to 3,625 s each on 4 vCPUs (AMD EPYC).", "r²SCAN relaxation of the glass in the DFT code, 6 runs (132 atoms): 139 to 285 s each on 16 vCPUs (AMD EPYC, Intel Xeon).", "levels of the glass in the DFT code, once with HSE06 and twice with dielectric-dependent PBE0, 6 runs (132 atoms): 309 to 537 s each on 16 vCPUs (AMD EPYC, Intel Xeon).", "melt and quench of the insulator on the channel with PET-MAD, 10 runs (309 atoms): 783 to 2,295 s each on 16 vCPUs (AMD EPYC, Intel Xeon).", "r²SCAN relaxation of the stack in the DFT code, 10 runs (399 atoms): 324 to 617 s each on 16 vCPUs (AMD EPYC, Intel Xeon)."]}